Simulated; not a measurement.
{"formula": "Mn2Ga2Sn", "space_group": "C2/m", "property": "altermagnetism and spin splitting", "method": {"name": "r²SCAN", "program": "dft", "known_error": "Its classing of a given order agreed with a second analysis for all 137 antiferromagnets in our tests, so it is as sure as the calculated order and structure."}, "notes": ["These values belong to the calculated collinear order, which may well not be the real one, and another order would have others.", "The values leave out spin–orbit coupling.", "The remaining notes are on the crystal's structure and ground state.", "r²SCAN puts grey tin, the reference for Sn, about 0.1 eV per atom too far below white tin, the metal (against the real difference in Mehl et al., arXiv:2010.07168). So a metal's formation energy can be about 0.1 eV too high for each Sn atom, as our fit to measured intermetallics also finds, with a wide scatter. That changes its energy above the hull only where elemental Sn is a competing phase.", "A non-collinear magnetic order, of which none was calculated, may be lower.", "r²SCAN can give a metal moments that are too large, or that the real one lacks, and can choose the wrong order.", "r²SCAN's large moments on Mn made several metals' volumes over 5% too large in our tests."], "caution": "The crystal's structure or ground state is in some doubt; see the notes after the results.", "values": {"is_altermagnet": false, "largest_spin_moment_within_a_sphere_μB": 3.37}, "structure": {"cell": {"a": 8.183, "b": 4.295, "c": 5.103, "beta": 94.6}, "sites": [["Mn", "4i", 0.3304, 0, 0.1343], ["Ga", "4i", 0.3359, 0, 0.6298], ["Sn", "2a", 0, 0, 0]], "relaxed_in": "r²SCAN", "starting_structure": "a guess, made by putting other elements into a known structure and scaling its cell"}, "ground_state": {"method": "r²SCAN", "program": "dft", "energy_above_hull_meV_per_atom": 168, "magnetic_order": "antiferromagnetic"}, "notes_on_the_results": {"notes": ["In the calculated order, spins are parallel out to 2.82 Å, and opposed in all of the Mn–Mn pairs at 3.19 Å and in none at 4.30 Å. The real crystal's pattern can be another.", "It isn't an altermagnet, since a translation takes one spin's atoms to the other's, which makes the two spins' bands the same at every k-point. None of the orders that were searched is one.", "The remaining notes are on the crystal's structure and ground state.", "The crystal's relaxation began in space group P-3m1 with 5 atoms in the primitive cell, and didn't keep that symmetry.", "Against the structure on which the magnetic orders were first compared, the lowest one's relaxation strains the crystal by up to 8.1% and shifts atoms by up to 0.04 Å."]}}